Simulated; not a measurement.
{"material": "amorphous SiO₂/largely crystalline HfO₂ with an oxide layer of 50% In and 50% Li, at 3.6×10¹⁴ cations/cm²", "family": "thinner and thicker dipole layers between amorphous silica and largely crystalline hafnia", "design": {"dopant": "Li", "codopant": "In", "share": 50, "cations": 4}, "added_cations_1e14_per_cm2": {"In": 1.81, "Li": 1.81}, "method": "Learned potentials made this structure. NEP89 quenched the two films, and PET-MAD relaxed them, and then, with every mass set to 25 u, melted the middle of the stack at 5000 K, held it at 3200 K for 4.5 ps, cooled it to 1400 K in 9 ps and then to 100 K, and relaxed it. r²SCAN at 500 eV (PAW, Γ point, dipole correction) then relaxed it for up to 12 steps, towards 0.12 eV/Å. Atoms tagged 0 stayed where the potentials put them, and those tagged 2 moved as one body. The undoped stacks' and crystalline oxides' values were calculated beforehand in the DFT code, with the same PAW files. A threshold shift is the vacuum step of a blank, which is the same stack with a layer of HfO₂, less this stack's. The blank's layer has as many cations as this one. What HSE06 adds to the blank is taken from a blank with eight. No cell was tested for whether bonds still join the silica to the hafnia.", "check_against_measurements": "At this dose the method failed its check. With La, Al and Y, mean shifts from the blank were 0.165 V off, where predicting no shift gives 0.166, though the three came out in the measured order. From the stack with no layer, which wasn't the check's zero, they were 0.05 V off. The measured values were interpolated or scaled from other doses, and the other elements and quantities are unchecked at this one. No measured shift was compared for In. No measured shift was compared for Li.", "limits": "There is no silicon channel, gate metal or fixed charge, and the layer was put at the interface by hand. The potentials have no explicit long-range electrostatics. PET-MAD's energies favour large dipoles more than r²SCAN's do, so it probably exaggerates differences between layers. The slab's free faces can set its gap. The melt's height is fixed by an assumed volume for each oxide, which the added thickness mostly repeats.", "note": "This is one small glass. Its step scatters from glass to glass by 0.6 to 1.2 V, depending on the layer, so only the mean of many is a prediction. A state's shares are as the DFT code divides it among the atoms, and another division would give other shares.", "zero_of_the_shifts": "The blank only adds HfO₂ to HfO₂, which should shift nothing, yet its vacuum step lies 0.21 ± 0.05 V from that of the stack with no layer, for an unknown cause. So the zero of these shifts is unsure by about that much, and those from the blank were mostly more negative than the measured ones.", "threshold_shift_of_all_cells_V": {"mean": -0.477, "standard_error": 0.083, "cells": 128, "mean_from_the_stack_with_no_layer": -0.264}, "r2SCAN": {"vacuum_step_hafnia_less_silica_eV": -0.674, "slab_gap_eV": 3.863, "highest_filled_state_shares": {"O": 0.94, "Si": 0.04, "Hf": 0.0, "In": 0.0, "Li": 0.02}, "lowest_empty_state_shares": {"O": 0.54, "Si": 0.06, "Hf": 0.03, "In": 0.35, "Li": 0.01}, "threshold_shift_V": -0.987, "largest_force_left_eV_per_angstrom": 0.059, "dopants": {"In": {"effective_coordination_number": 4.86, "oxygen_bond_angstrom": 2.111, "share_of_its_oxygens_on_Si": 0.4, "share_of_its_oxygens_on_Hf": 0.8}, "Li": {"effective_coordination_number": 2.12, "oxygen_bond_angstrom": 1.843, "share_of_its_oxygens_on_Si": 0.75, "share_of_its_oxygens_on_Hf": 0.5}}, "Si_O_Si_bridges": 43, "oxygens_on_one_Si": 10, "O_O_bonds": 0}, "structure_from_the_learned_potentials": {"cell_angstrom": [10.5, 10.5, 27.0], "elements": "O Si O O O O Si O O O Si O O O Si O O Si O Si O Si O O O Si O Si Si O Si Si O O O O Si O O O O O Si O O O O O Si Si Si Si O O O O O O O O Si O O Si Si Si O O Si O Si O O Hf O Hf Hf Hf Hf O Hf O Hf Hf O O Hf O Hf O Hf O Hf O O Hf O O O Hf O Hf O O O O O O O O O O Hf O O O O O O O O O O O Hf Hf Hf O Hf O O Hf O O O O Hf O Hf O Hf O O O O In O In O O Li Li", "tags": "01010000100110100100010101110100001000111101111011010101101111101001001111221122122112121211222211111221222112212122211112221221111212111222212111111111", "positions_angstrom": [[2.121, 7.28, 5.027], [6.093, 8.852, 9.726], [10.264, 1.556, 7.762], [6.21, 3.695, 13.428], [2.691, 8.242, 7.516], [8.355, 8.876, 6.581], [4.831, 10.38, 5.91], [0.05, 10.174, 5.801], [8.141, 4.922, 11.054], [6.27, 8.581, 8.149], [0.687, 0.964, 6.538], [3.075, 10.403, 12.149], [1.292, 2.524, 9.788], [10.127, 7.461, 5.398], [8.449, 0.594, 13.25], [0.096, 8.623, 7.814], [5.405, 4.219, 6.176], [5.206, 6.049, 9.996], [1.073, 3.748, 7.366], [0.381, 2.865, 8.521], [3.674, 9.359, 5.332], [8.781, 3.55, 10.441], [3.021, 3.514, 5.504], [9.057, 8.733, 10.968], [0.8, 4.905, 5.043], [8.766, 5.63, 12.399], [10.301, 6.053, 12.095], [5.098, 4.789, 12.92], [0.868, 6.426, 5.61], [5.342, 5.061, 11.293], [1.425, 3.586, 5.791], [3.498, 0.993, 8.133], [4.831, 1.484, 5.436], [4.603, 10.494, 7.503], [7.052, 10.203, 9.98], [6.742, 6.724, 6.419], [9.913, 8.779, 6.351], [4.023, 2.496, 7.735], [3.086, 0.677, 9.626], [3.664, 6.519, 10.047], [8.218, 9.496, 13.558], [1.794, 4.773, 10.865], [6.857, 8.356, 6.663], [2.156, 7.041, 12.164], [1.765, 2.477, 12.418], [9.552, 3.7, 9.018], [6.229, 7.31, 10.277], [1.055, 6.288, 7.229], [2.217, 6.336, 10.699], [0.788, 6.956, 13.026], [1.317, 7.613, 8.119], [8.993, 8.488, 12.498], [0.813, 2.128, 5.388], [7.19, 1.0, 12.354], [2.126, 0.716, 7.281], [4.682, 9.288, 10.372], [3.666, 4.124, 13.24], [6.137, 9.443, 5.667], [7.66, 2.366, 10.238], [1.284, 7.203, 9.667], [3.983, 0.169, 10.871], [10.016, 3.305, 11.486], [8.677, 4.705, 13.702], [5.452, 5.758, 6.79], [6.779, 1.12, 10.826], [3.242, 7.932, 5.998], [4.287, 6.706, 6.183], [5.17, 1.308, 10.894], [4.372, 2.923, 6.192], [5.309, 5.519, 8.396], [1.129, 3.33, 11.211], [8.123, 7.088, 12.834], [10.049, 1.635, 17.201], [9.542, 3.473, 17.768], [2.673, 3.386, 19.952], [4.424, 4.8, 20.438], [2.788, 8.232, 17.785], [2.738, 2.739, 14.296], [4.423, 10.048, 20.452], [6.178, 5.912, 20.158], [6.282, 8.599, 17.69], [9.672, 3.383, 19.956], [0.923, 4.798, 20.438], [4.276, 0.535, 16.623], [4.671, 7.333, 17.863], [2.673, 0.66, 20.156], [9.594, 8.415, 17.885], [4.422, 8.674, 21.923], [0.94, 0.284, 16.541], [7.919, 3.425, 21.911], [7.556, 3.584, 14.814], [4.76, 2.21, 17.671], [9.674, 2.132, 21.54], [2.673, 8.634, 19.968], [4.42, 3.428, 21.909], [0.924, 10.046, 20.452], [7.635, 2.631, 16.806], [6.173, 4.66, 16.056], [7.992, 9.92, 18.351], [1.045, 5.62, 16.283], [6.007, 7.798, 15.769], [7.925, 4.798, 20.441], [0.923, 6.232, 21.969], [7.929, 7.436, 17.695], [4.424, 0.989, 21.968], [6.17, 3.388, 19.954], [6.171, 8.636, 19.968], [0.999, 4.337, 18.204], [2.889, 6.627, 16.338], [0.924, 0.988, 21.97], [0.926, 3.427, 21.909], [2.389, 1.484, 17.324], [2.674, 7.379, 21.547], [4.385, 4.661, 18.24], [7.929, 6.232, 21.972], [9.673, 0.655, 20.16], [6.176, 0.661, 20.158], [9.73, 9.616, 16.24], [5.193, 6.127, 13.866], [1.374, 1.09, 14.697], [0.965, 9.683, 18.325], [9.675, 5.91, 20.154], [9.672, 8.632, 19.967], [4.423, 6.233, 21.967], [4.861, 6.277, 15.962], [7.922, 10.046, 20.454], [6.174, 2.136, 21.539], [4.149, 1.614, 14.921], [2.861, 3.308, 17.852], [7.923, 4.548, 18.416], [2.364, 3.944, 15.927], [2.674, 2.137, 21.537], [6.17, 10.344, 16.465], [2.672, 5.912, 20.153], [4.338, 9.789, 18.325], [2.728, 9.569, 16.279], [6.167, 3.659, 17.846], [7.924, 0.987, 21.973], [9.675, 7.378, 21.547], [0.924, 8.674, 21.923], [6.175, 7.381, 21.549], [9.777, 4.554, 16.17], [7.919, 8.672, 21.925], [0.898, 6.312, 14.465], [8.29, 1.561, 14.565], [8.158, 0.586, 16.548], [0.083, 8.446, 13.11], [1.212, 0.293, 12.789], [0.714, 7.183, 17.545], [9.808, 0.709, 12.419], [9.156, 9.495, 9.427], [6.581, 7.574, 13.981]]}, "structure_after_r2SCAN": {"cell_angstrom": [10.5, 10.5, 27.0], "elements": "O Si O O O O Si O O O Si O O O Si O O Si O Si O Si O O O Si O Si Si O Si Si O O O O Si O O O O O Si O O O O O Si Si Si Si O O O O O O O O Si O O Si Si Si O O Si O Si O O Hf O Hf Hf Hf Hf O Hf O Hf Hf O O Hf O Hf O Hf O Hf O O Hf O O O Hf O Hf O O O O O O O O O O Hf O O O O O O O O O O O Hf Hf Hf O Hf O O Hf O O O O Hf O Hf O Hf O O O O In O In O O Li Li", "tags": "01010000100110100100010101110100001000111101111011010101101111101001001111221122122112121211222211111221222112212122211112221221111212111222212111111111", "positions_angstrom": [[2.121, 7.28, 5.027], [6.218, 8.84, 9.729], [10.264, 1.556, 7.762], [6.53, 3.573, 13.218], [2.691, 8.242, 7.516], [8.355, 8.876, 6.581], [4.831, 10.38, 5.91], [0.05, 10.174, 5.801], [8.354, 4.891, 11.185], [6.27, 8.581, 8.149], [0.687, 0.964, 6.538], [3.3, 10.464, 12.183], [1.364, 2.507, 9.732], [10.127, 7.461, 5.398], [8.675, 0.44, 13.132], [0.096, 8.623, 7.814], [5.405, 4.219, 6.176], [5.317, 6.062, 9.974], [1.073, 3.748, 7.366], [0.381, 2.865, 8.521], [3.674, 9.359, 5.332], [8.938, 3.528, 10.522], [3.021, 3.514, 5.504], [9.175, 8.562, 10.937], [0.8, 4.905, 5.043], [9.061, 5.518, 12.523], [10.607, 5.911, 12.26], [5.4, 4.701, 12.827], [0.868, 6.426, 5.61], [5.534, 5.034, 11.208], [1.425, 3.586, 5.791], [3.498, 0.993, 8.133], [4.831, 1.484, 5.436], [4.603, 10.494, 7.503], [7.216, 10.178, 9.948], [6.742, 6.724, 6.419], [9.913, 8.779, 6.351], [4.023, 2.496, 7.735], [3.18, 0.666, 9.649], [3.795, 6.569, 10.031], [8.478, 9.377, 13.526], [1.964, 4.757, 10.778], [6.857, 8.356, 6.663], [2.384, 7.02, 12.122], [2.004, 2.481, 12.36], [9.603, 3.723, 9.058], [6.366, 7.3, 10.26], [1.055, 6.288, 7.229], [2.352, 6.333, 10.656], [1.086, 6.937, 13.073], [1.317, 7.613, 8.119], [9.234, 8.356, 12.473], [0.813, 2.128, 5.388], [7.328, 0.82, 12.348], [2.126, 0.716, 7.281], [4.832, 9.306, 10.388], [3.974, 4.02, 13.11], [6.137, 9.443, 5.667], [7.838, 2.332, 10.331], [1.362, 7.189, 9.664], [4.144, 0.193, 10.859], [10.214, 3.263, 11.504], [8.988, 4.566, 13.809], [5.452, 5.758, 6.79], [6.933, 1.077, 10.83], [3.242, 7.932, 5.998], [4.287, 6.706, 6.183], [5.338, 1.322, 10.846], [4.372, 2.923, 6.192], [5.309, 5.519, 8.396], [1.322, 3.315, 11.168], [8.416, 6.967, 12.912], [10.656, 1.516, 17.113], [10.213, 3.377, 17.661], [3.356, 3.262, 19.866], [5.106, 4.676, 20.352], [3.421, 8.156, 17.72], [3.206, 2.618, 14.243], [5.106, 9.924, 20.365], [6.861, 5.788, 20.072], [6.92, 8.473, 17.599], [10.355, 3.258, 19.87], [1.606, 4.674, 20.352], [4.907, 0.431, 16.529], [5.3, 7.224, 17.836], [3.356, 0.536, 20.069], [10.236, 8.293, 17.806], [5.105, 8.55, 21.837], [1.568, 0.169, 16.473], [8.602, 3.301, 21.825], [7.803, 3.333, 14.661], [5.396, 2.077, 17.614], [10.357, 2.008, 21.454], [3.355, 8.51, 19.882], [5.103, 3.304, 21.823], [1.607, 9.922, 20.365], [8.231, 2.499, 16.691], [6.656, 4.442, 15.96], [8.646, 9.809, 18.254], [1.694, 5.553, 16.254], [6.607, 7.616, 15.726], [8.608, 4.674, 20.355], [1.606, 6.108, 21.883], [8.578, 7.319, 17.632], [5.107, 0.865, 21.882], [6.853, 3.264, 19.868], [6.854, 8.512, 19.882], [1.679, 4.228, 18.15], [3.505, 6.59, 16.272], [1.607, 0.864, 21.884], [1.609, 3.303, 21.823], [3.006, 1.401, 17.212], [3.357, 7.255, 21.461], [5.055, 4.56, 18.133], [8.612, 6.108, 21.886], [10.356, 0.531, 20.074], [6.858, 0.536, 20.072], [10.375, 9.494, 16.148], [5.565, 5.969, 13.852], [1.821, 1.035, 14.619], [1.634, 9.578, 18.239], [10.358, 5.786, 20.068], [10.354, 8.508, 19.881], [5.106, 6.109, 21.881], [5.431, 6.123, 15.988], [8.605, 9.922, 20.367], [6.857, 2.012, 21.453], [4.697, 1.574, 14.847], [3.522, 3.2, 17.773], [8.586, 4.414, 18.312], [3.028, 3.881, 15.854], [3.357, 2.013, 21.451], [6.795, 10.214, 16.353], [3.355, 5.788, 20.067], [4.993, 9.691, 18.227], [3.362, 9.488, 16.189], [6.828, 3.504, 17.782], [8.607, 0.863, 21.887], [10.358, 7.254, 21.461], [1.607, 8.55, 21.837], [6.858, 7.257, 21.463], [10.53, 4.449, 16.105], [8.602, 8.548, 21.839], [1.36, 6.442, 14.541], [8.667, 1.403, 14.439], [8.791, 0.46, 16.45], [0.317, 8.387, 13.045], [1.4, 0.374, 12.709], [1.371, 7.07, 17.563], [9.98, 0.575, 12.209], [9.222, 9.565, 9.528], [6.851, 7.481, 13.894]]}, "run_times": ["melt and quench of 2 cells with the learned potential PET-MAD, 64 runs (152 atoms): 3,425 to 6,943 s each on 4 vCPUs (AMD EPYC, Intel Xeon).", "r²SCAN relaxation, 128 runs (152 atoms): 103 to 882 s each on 16 vCPUs (AMD EPYC, Intel Xeon).", "HSE06 single point, 4 runs (152 atoms): 341 to 690 s each on 16 vCPUs (AMD EPYC, Intel Xeon)."]}